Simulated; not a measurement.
{"formula": "K2TlFeF6", "space_group": "P2_1/c", "property": "Bader charges", "method": {"name": "r²SCAN+U (U = 2.5 eV on Fe), with Bader's analysis of the density", "program": "our DFT code", "known_error": "In our tests on over 100 crystals, our DFT code's and VASP's mean charges of an element differed by 0.01 e in the median, and by about 0.3 e at most, in perchlorates, where our DFT code's match a calculation with all the electrons."}, "notes": ["A Bader charge is not an oxidation state: in a salt it's usually smaller, and in an alloy it also counts how the atoms share the space.", "Our own script averages the atoms' charges, and gives any maximum of the density on a bond between two like atoms of a non-metal or metalloid to those atoms.", "The values leave out spin–orbit coupling.", "The remaining notes are on the crystal's structure and ground state.", "In our tests on five chlorides and bromides, the gap in r²SCAN with a U was up to 1.5 eV too narrow. We have tested no fluoride, whose gap may be several eV too narrow.", "r²SCAN+U can choose the wrong magnetic order, or give one to a crystal that really has none."], "values": {"mean_charges_e": {"K": 0.9, "Tl": 0.88, "Fe": 2.13, "F": -0.8}, "mean_basin_volumes_Å3": {"K": 19.7, "Tl": 29.2, "Fe": 7.3, "F": 16.2}}, "structure": {"cell": {"a": 6.127, "b": 6.475, "c": 10.716, "beta": 125.53}, "sites": [["K", "4e", 0.2621, 0.0523, 0.7446], ["Tl", "2a", 0, 0, 0], ["Fe", "2d", 0.5, 0, 0.5], ["F", "4e", 0.1843, 0.0632, 0.2953], ["F", "4e", 0.2829, 0.6639, 0.0417], ["F", "4e", 0.4259, 0.2445, 0.5773]], "relaxed_in": "r²SCAN+U (U = 2.5 eV on Fe)", "starting_structure": "a calculated one from the Alexandria database"}, "ground_state": {"method": "r²SCAN+U", "program": "our DFT code", "energy_above_hull_meV_per_atom": 19, "magnetic_order": "antiferromagnetic"}, "run_times": {"this_property": ["Our DFT code, r²SCAN+U single point with Bader charges (40 atoms, 54 k-points, spin-polarised): 27 s on 16 vCPUs (AMD EPYC)."]}}